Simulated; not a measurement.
{"material": "amorphous In₅₇Ge₂₂Sn₁₃Si₈ oxide", "nominal_atomic_percent": {"Ge": 8.1, "In": 20.99, "O": 63.17, "Si": 2.95, "Sn": 4.79}, "how_its_cells_were_made": "The learned potential PET-MAD-S 1.6 cooled 6 melts of about 101 atoms (starting temperature 3100 to 3800 K) at 69 to 84 K/ps, with its pressure corrected to DFT's, to 45% of their starting temperature, and then to 300 K in a few ps. VASP, in r²SCAN+rVV10 without spin, then relaxed each glass's atoms and volume at 0 K. Springs kept the hot anions from pairing. So fast a quench leaves more disorder than a real glass has, and the composition may really crystallise or unmix.", "cell": "Number 1 of 6. One cell's values scatter about the glass's.", "atoms_in_the_cell": {"Ge": 8, "In": 22, "O": 65, "Si": 3, "Sn": 5}, "structure": {"method": "A learned potential's quench, last relaxed in r²SCAN+rVV10 by our DFT code.", "cubic_cell_side_angstrom": 10.994, "positions_angstrom": {"Ge": [[6.02, 4.02, 8.58], [8.26, 1.9, 8.32], [8.4, 3.08, 2.0], [0.44, 2.32, 7.97], [5.14, 8.31, 7.31], [7.03, 5.71, 6.23], [0.48, 7.22, 10.49], [0.81, 6.03, 4.04]], "In": [[1.14, 10.45, 0.07], [9.26, 5.21, 10.84], [6.25, 6.57, 1.48], [3.87, 9.71, 4.73], [4.4, 9.53, 9.98], [0.18, 2.47, 4.16], [5.12, 0.86, 7.0], [3.79, 6.26, 9.81], [7.5, 1.7, 4.81], [8.56, 5.48, 3.82], [0.78, 9.29, 3.65], [7.4, 7.22, 9.1], [9.15, 8.15, 1.36], [2.27, 4.06, 1.93], [10.22, 5.26, 7.74], [9.8, 10.08, 8.52], [3.29, 1.6, 9.72], [6.46, 1.12, 10.69], [9.26, 0.22, 2.03], [4.24, 5.86, 4.61], [3.76, 2.14, 4.21], [2.21, 7.38, 6.85]], "O": [[9.31, 3.09, 0.07], [6.8, 4.17, 7.0], [7.09, 2.8, 9.32], [0.7, 0.26, 4.18], [4.19, 7.53, 5.91], [2.66, 1.14, 0.79], [4.54, 3.16, 8.18], [3.66, 8.1, 8.41], [4.25, 3.31, 2.39], [8.5, 5.41, 8.9], [5.25, 9.83, 6.41], [8.39, 0.48, 9.37], [8.9, 8.29, 8.08], [9.72, 2.1, 2.78], [8.78, 4.8, 1.85], [0.14, 7.02, 7.0], [2.61, 10.56, 9.59], [6.27, 4.52, 1.08], [5.12, 0.53, 9.05], [5.74, 5.51, 9.43], [2.79, 9.61, 1.23], [8.22, 10.97, 3.96], [0.81, 4.02, 7.28], [10.34, 9.89, 6.4], [0.12, 5.77, 9.62], [1.7, 6.04, 2.49], [5.03, 10.79, 0.68], [10.63, 0.86, 0.4], [3.6, 4.73, 0.35], [0.55, 3.35, 1.25], [3.13, 0.63, 5.83], [1.94, 9.23, 5.83], [9.65, 2.9, 8.05], [2.6, 8.36, 3.51], [4.69, 7.65, 0.32], [2.1, 5.95, 5.22], [7.85, 9.7, 1.66], [0.37, 0.46, 8.22], [7.52, 1.64, 1.44], [4.0, 3.97, 5.53], [2.32, 2.13, 7.9], [10.53, 6.74, 0.91], [7.83, 7.26, 2.82], [10.71, 9.59, 1.86], [7.45, 1.33, 6.88], [2.17, 7.26, 10.93], [7.75, 3.42, 3.71], [6.38, 6.96, 7.23], [5.36, 8.97, 3.43], [4.91, 2.57, 10.87], [0.72, 2.64, 9.76], [2.91, 5.67, 8.04], [7.93, 8.39, 5.28], [0.18, 1.85, 6.15], [8.8, 5.9, 6.01], [10.6, 4.74, 4.15], [6.41, 5.69, 4.63], [5.51, 1.45, 5.05], [3.75, 0.29, 3.1], [10.97, 8.89, 10.06], [10.73, 7.5, 4.22], [6.04, 8.81, 8.87], [7.84, 7.0, 0.11], [4.46, 6.31, 2.62], [2.01, 3.16, 3.8]], "Si": [[3.64, 0.04, 1.52], [4.85, 3.79, 0.95], [10.85, 2.48, 0.12]], "Sn": [[9.63, 8.04, 6.15], [2.86, 3.93, 7.14], [7.24, 9.21, 3.64], [1.12, 0.04, 6.21], [3.16, 7.59, 1.78]]}}, "density": {"method": "The volume that VASP's r²SCAN+rVV10 gave after the learned potential's quench.", "known_error": "It was 4% from the measured density (root mean square) in 45 oxide glasses and dense films.", "g_per_cm3": 6.03}, "thermal_conductivity": {"method": "Calculated by the harmonic theory of Allen and Feldman, in r²SCAN+rVV10 without spin, by our plane-wave PAW DFT code. That relaxed the cell's atoms again at its volume, to 0.003 eV/Å, and found its force constants by perturbation theory, at 500 eV and Γ. They were interpolated to 4×4×4 wavevectors, with the long-ranged forces of the Born charges. A mode's diffusivity sums its couplings to the others by the heat flux, and we gave that sum's delta function a Gaussian's standard deviation of 1.1 meV, which is four spacings of the lower half of the modes. The modes have Bose–Einstein statistics, and the structure is frozen at every temperature. Anharmonicity, the long free paths of sound waves, any electrons' heat and a film's interfaces are left out.", "known_error": "It usually reads low, and it failed its check on films. For about 55 bulk oxide glasses at room temperature, it gave a median 0.8 of the measured value, and 0.65 to 1.1 for eight in ten. About a quarter of those were measured as diffusivities, which we multiplied by our own heat capacities. For 19 oxide and nitride films the median was 0.8 too, but that range was 0.5 to 1.6, and it predicted the changes between one laboratory's films no better than assuming none. In–Zn and In–Ga–Zn oxides read 0.45 to 0.75, and no oxide of Hf or Zr could be checked. Other temperatures are nearly unchecked, and the cold values can be much lower still, as Si₃N₄'s was at 100 K.", "at_300_k_w_per_m_k": 0.675, "along_x_y_and_z_at_300_k_w_per_m_k": [0.669, 0.692, 0.663], "by_temperature_w_per_m_k": {"100 K": 0.392, "150 K": 0.508, "200 K": 0.586, "250 K": 0.638, "300 K": 0.675, "400 K": 0.719, "500 K": 0.744, "600 K": 0.759}}, "dielectric_response": {"method": "Perturbation theory in r²SCAN+rVV10 by our DFT code, on a shifted 2×2×2 mesh, with the ions' part from the harmonic modes at Γ. One soft mode can dominate that part in a cell.", "known_error": "These weren't themselves checked against measurements. In 356 oxide cells both constants were a median 2% above those of a method in VASP, whose static constant erred by about 25% against measured oxides. That one was 1.6 to 1.8 times too high for five of nine films with much La or Zr, and only 0.4 to 0.6 of the four highest measured constants, those of Nb₂O₅, SrTa₂O₆, LaLuO₃ and a bismuth borate.", "electronic_dielectric_constant": 3.96, "static_dielectric_constant": 12.8, "mean_born_charges_e": {"Ge": 3.54, "In": 3.31, "O": -2.01, "Si": 3.25, "Sn": 3.91}}, "run_times": ["r²SCAN+rVV10 relaxation, perturbation theory with a field and Allen–Feldman sums in our DFT code (103 atoms): 640 s on 16 vCPUs (AMD EPYC)."]}